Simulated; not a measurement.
{"formula": "LuCo3B2", "space_group": "P6/mmm", "property": "relaxed structure and ground state", "method": {"name": "LAK", "program": "VASP 6.6.1", "in_general": "The crystal is relaxed with density functional theory in VASP, a plane-wave PAW code, using LAK, a meta-GGA functional, with spin. DFT starts from a learned potential's guess (PET-MAD or PET-OMat) where that lies near the starting structure, and from the starting structure too where the guess goes far. A few collinear magnetic orders are tried wherever a moment survives, and the relaxation keeps the starting symmetry unless such an order lowers it. All this is at 0 K, for perfectly ordered crystals, without zero-point energy, spin–orbit coupling, a Hubbard U or long-range dispersion forces. VASP gives the energies, forces and stresses, and our own optimiser moves the atoms and the cell, with the stress corrected for the finite cutoff."}, "caution": "Some of these results are doubtful; see the notes after them.", "values": {"volume_Å3_per_atom": 10.96, "density_g_per_cm3": 9.43, "formation_energy_eV_per_atom": -0.233, "band_gap_eV": 0.0, "magnetic_order": "antiferromagnetic", "net_spin_moment_μB_per_formula_unit": 0.0, "largest_atomic_spin_moment_μB": 0.93}, "structure": {"cell": {"a": 5.051, "c": 2.977}, "sites": [["Lu", "1a", 0, 0, 0], ["Co", "3g", 0.5, 0, 0.5], ["B", "2c", "1/3", "2/3", 0]], "relaxed_in": "LAK", "starting_structure": "a measured one from the Crystallography Open Database", "before_relaxation": {"space_group": "P6/mmm", "cell": {"a": 4.959, "c": 3.035}, "sites": [["Lu", "1a", 0, 0, 0], ["Co", "3g", 0.5, 0, 0.5], ["B", "2c", "1/3", "2/3", 0]]}}, "measured": ["Measured at an unlisted temperature: a = 4.959 Å and c = 3.035 Å (Dopovidi Akademii Nauk Ukrains'koi RSR, Seriya A: Fiziko-Tekhnichni ta Matematichni Nauki, page 939, 1969; COD 1510620). The relaxed volume is 1.8% larger."], "notes_on_the_results": {"notes": ["Relaxed LuCo₃B₂: space group P6/mmm, 6 atoms in the primitive cell, 10.96 Å³ per atom, 9.43 g/cm³", "Neighbours: Lu has 6 B at 2.92 Å, 12 Co at 2.93 Å and 2 Lu at 2.98 Å. Co has 4 B at 2.08 Å, 4 Co at 2.53 Å and 4 Lu at 2.93 Å. B has 6 Co at 2.08 Å and 3 Lu at 2.92 Å [BCo₆Lu₃ tricapped trigonal prism].", "Formation energy: −0.233 eV per atom, from hcp Lu (space group P6_3/mmc, ferromagnetic in LAK, unlike the real metal), ferromagnetic fcc Co (space group Fm-3m; LAK puts this form 66 meV per atom lower than hcp Co) and α-rhombohedral B (space group R-3m).", "Magnetism: undecided, since the lowest states are too close to rank with confidence. One has a net moment of 0.9 μB per formula unit, and the results here are for another, which is antiferromagnetic, with no net moment. Spins are opposed in 2/3 of the Co–Co pairs at 2.53 Å and in none at 2.98 Å. The spins form (110) layers 1.3 Å apart, two up and two down. The moments within atomic spheres, whose radii are about 0.4 of each atom's shortest bond and so grow with it, are Lu ±0.03; Co ±0.93 and ±0.84 μB.", "This is the lowest state found from nine collinear starts. On the structure relaxed from parallel spins, rougher runs with fewer k-points give the states these energies in meV per Co, by the share of Co–Co pairs that are opposed: this order (2/3 at 2.51 Å, none at 2.99 Å and 1/3 at 4.35 Å), −41; 2/3 at 2.51 Å, none at 2.99 Å and 2/3 at 4.35 Å, −33; 1/3 at 2.51 Å, none at 2.99 Å and 2/3 at 4.35 Å, −20; parallel (0.6 μB on Co), 0. With each relaxed and with the full k-points, this state lies 45 meV per Co below parallel spins. The list leaves out further states, from +53 up.", "By our own fit to the orders' energies, the couplings compete. So a non-collinear order, which this search leaves out, is likely to be lower.", "Band gap (LAK): none, so it is a metal. The density of states at the Fermi level, averaged over about 0.1 eV, is 0.36 per eV per atom."]}, "run_times": {"this_calculation": ["VASP, LAK single point, 9 runs: from 1.8 min (6 atoms, 539 k-points, light settings) to 11 min (12 atoms, 294 k-points, spin-polarised, light settings) on 4 vCPUs, summing to 46 min.", "VASP, LAK single point, 8 runs (spin-polarised): from 5.0 min (12 atoms, 264 k-points, light settings) to 2.8 h (12 atoms, 288 k-points, light settings) on 16 vCPUs (AMD EPYC), summing to 4.0 h.", "The learned potential PET-OMat, finite-difference Hessian to precondition DFT's relaxation, 5 runs: from 7 s to 10 s (both of those: 6 atoms) on 4 vCPUs, summing to 42 s.", "VASP, LAK relaxation, 5 runs (spin-polarised): from 7.9 min (6 atoms, 360 k-points, 4 steps) to 66 min (12 atoms, 180 k-points, 7 steps) on 16 vCPUs, summing to 2.4 h.", "VASP, LAK single point with band energies (12 atoms, 416 k-points, bands at 180 k-points, spin-polarised): 24 min on 16 vCPUs (AMD EPYC).", "Together these used 113 vCPU-hours."]}}